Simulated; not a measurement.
{"molecule": "Rh(OMe)2", "what": "The cross section and rate for the ionisation of dimethoxorhodium by electrons, with its polarisability, in the gas", "formula": "C2H6O2Rh", "ligands": {"OMe": "methoxo"}, "about": "Each species is calculated as one molecule in vacuum, in its lowest form found. Molecules are chosen to fill series, and some have never been made.", "note": "Rh(OMe)2 has 2 further Rh–C contacts at a bonding distance (2.25 Å) and 2 further Rh–H contacts at a bonding distance (1.78 Å).", "series": ["The ions of M(OMe)2, in the gas", "The ions of RhX2, in the gas", "The ions of Rh(OMe)ₙ, in the gas"], "method": {"structure": "The lowest form found of the neutral, a doublet, from starts that the learned potential OrbMol-v2 proposed. It was relaxed in ωB97X-D3(BJ), in PySCF.", "cross_section": "The binary-encounter-Bethe (BEB) model of Kim and Rudd (Phys. Rev. A 50, 3954), a formula with no fitted constant, on the binding and kinetic energies of Hartree–Fock orbitals from PySCF 2.15.1. Those are in def2-TZVP. The level with the largest share (96%) of the orbital that ωB97X-D3(BJ)'s ion lacks is moved to ωB97M-V's vertical ionisation energy, as is any that lies above that, and the others keep Hartree–Fock's energies, which are often too deep. The rates depend strongly on those levels, so they're rougher than the peak. It's the total over all the ions that a collision gives, but leaves out excitation followed by autoionisation. Orbitals of like energies are listed together. Atoms beyond Ne have that basis uncontracted, and SBKJC core potentials, after Huo and Kim (Chem. Phys. Lett. 319, 576). Ionisation from those cores is left out.", "on_G₀W₀'s_levels": "The same sum, on ωB97X-D3(BJ)'s orbitals in that basis, with their binding energies from PySCF's G₀W₀ (density-fitted, by analytic continuation), and with no level moved. Each estimates a band of the photoelectron spectrum, without spin–orbit coupling, though beyond about 20 eV a real band often breaks up into satellites. Levels that DFT puts deeper than 40 eV only keep DFT's energies, and are marked so. A level's make-up is Löwdin's, in the free atoms' orbitals. Each spin has levels of its own, which only roughly stand for the ion's multiplets.", "dipole_and_polarisability": "ωB97M-V without its VV10 term, in PySCF, with all electrons in x2c-TZVPPall and diffuse functions. The polarisability is the electronic part alone, from the dipole in small static fields."}, "checks_against_measurements": ["On 1 measured peak cross section of a transition metal's compound, BEB on Hartree–Fock's levels is off by 0.30 Å² (2.0%), but that is too few to judge. BEB on G₀W₀'s levels is off by 9.7%.", "The rates, and the cross sections away from the peak, aren't checked.", "On 23 measured first photoelectron bands of transition metals' compounds (mostly closed shells), G₀W₀ is off by a mean of 0.25 eV (2.6%) and at most 0.7 eV, which passes the limit of 5% that was set beforehand. Their deeper levels aren't checked.", "On 16 measured polarisabilities (of hydrides, halides, three metallocenes and OsO4), ωB97M-V is off by a mean of 0.31 Å³ (3.6%), which passes the limit of 6% that was set beforehand, as do its trends. It had no case like this one, so this counts as unchecked."], "vertical_ionisation_energy_eV": {"ωB97M-V": 8.69, "PBE0-D3(BJ)": 8.42, "r²SCAN-D4": 8.24, "B2GP-PLYP-D3(BJ)": 8.5, "CCSD(T)": 8.62}, "Hartree–Fock_orbitals_[binding_eV,kinetic_eV,electrons]": [[10.8, 69.5, 1, "moved to the ionisation energy"], [11.1, 71.3, 1], [11.4, 53.7, 2], [11.6, 69.2, 1], [11.8, 53.9, 2], [12.2, 55.1, 1], [12.3, 75.1, 2], [12.9, 76.8, 2], [14.4, 51.9, 2], [15.0, 62.6, 1], [16.1, 53.1, 2], [16.9, 36.8, 2], [16.9, 52.4, 2], [17.7, 32.5, 3], [18.5, 40.5, 2], [18.8, 41.2, 1], [25.1, 42.3, 4], [36.3, 69.2, 4], [64.0, 65.2, 2], [65.8, 65.1, 2], [67.1, 65.0, 2], [103.1, 43.3, 2], [308.0, 436.1, 4], [558.8, 794.5, 4]], "BEB_cross_section_Å²": {"10 eV": 0.0708, "12 eV": 0.268, "15 eV": 1.33, "20 eV": 3.68, "30 eV": 7.74, "50 eV": 11.5, "70 eV": 12.7, "100 eV": 12.9, "200 eV": 10.9, "500 eV": 6.75, "1000 eV": 4.18}, "its_peak": {"eV": 88, "Å²": 13.0}, "BEB_rate_coefficient_for_Maxwellian_electrons_m³_per_s": {"kT = 2 eV": {"value": 2.2e-16, "with_the_methods'_highest_and_lowest_ionisation_energies": [2.2e-16, 2.5e-16]}, "kT = 3 eV": {"value": 1.9e-15, "with_the_methods'_highest_and_lowest_ionisation_energies": [1.9e-15, 2e-15]}, "kT = 5 eV": {"value": 1.3e-14, "with_the_methods'_highest_and_lowest_ionisation_energies": [1.3e-14, 1.4e-14]}, "kT = 10 eV": {"value": 7.7e-14, "with_the_methods'_highest_and_lowest_ionisation_energies": [7.7e-14, 7.8e-14]}}, "on_G₀W₀'s_levels": {"G₀W₀_levels_[binding_eV,kinetic_eV,electrons,make-up]": [[8.6, 67.4, 1, "76% Rh 4d"], [8.8, 79.1, 1, "54% O 2p, 40% Rh 4d"], [9.1, 68.4, 1, "76% Rh 4d"], [9.4, 74.5, 2, "92% Rh 4d"], [9.8, 75.3, 2, "92% Rh 4d"], [10.0, 56.7, 1, "80% O 2p"], [10.6, 56.9, 3, "74% O 2p"], [10.8, 53.8, 1, "56% O 2p, 20% Rh 4d"], [12.1, 59.0, 1, "53% Rh 4d, 22% O 2p"], [13.2, 57.5, 2, "40% O 2p, 35% Rh 4d"], [14.8, 57.9, 2, "63% O 2p"], [15.3, 54.0, 2, "52% O 2p"], [15.6, 34.6, 2, "49% C 2p, 26% H 1s"], [16.3, 31.7, 3, "54% C 2p, 24% H 1s"], [16.5, 34.7, 1, "48% C 2p, 20% O 2p"], [16.8, 37.1, 2, "38% C 2p, 21% O 2p"], [22.3, 43.8, 4, "33% C 2s, 32% H 1s"], [30.9, 69.6, 4, "60% O 2s"], [56.4, 65.4, 2, "100% Rh 4p", "DFT's"], [57.2, 65.2, 3, "99% Rh 4p", "DFT's"], [58.4, 65.0, 1, "98% Rh 4p", "DFT's"], [90.5, 43.9, 2, "98% Rh 4s", "DFT's"], [282.0, 435.6, 4, "99% C 1s", "DFT's"], [522.9, 793.9, 4, "100% O 1s", "DFT's"]], "BEB_cross_section_Å²": {"10 eV": 0.24, "12 eV": 1.18, "15 eV": 2.86, "20 eV": 6.07, "30 eV": 10.8, "50 eV": 14.9, "70 eV": 16.0, "100 eV": 15.9, "200 eV": 13.2, "500 eV": 8.03, "1000 eV": 4.94}, "its_peak": {"eV": 82, "Å²": 16.1}, "BEB_rate_coefficient_for_Maxwellian_electrons_m³_per_s": {"kT = 2 eV": 5.7e-16, "kT = 3 eV": 4e-15, "kT = 5 eV": 2.3e-14, "kT = 10 eV": 1.1e-13}, "agreement": "Its first level, at 8.65 eV, is 1% below ωB97M-V's vertical ionisation energy without its spin–orbit shift. Its peak is 24% above that on Hartree–Fock's levels, and its rate at kT = 3 eV is 111% above theirs."}, "in_ωB97M-V": {"dipole_moment_D": 0.0, "mean_polarisability_Å³": 10.3}, "atoms_in_ωB97X-D3(BJ)_Å": "Rh 0.000 0.000 0.000; C -0.881 -1.020 1.798; O 0.140 -1.581 1.099; H -1.204 0.050 1.309; H -0.631 -0.719 2.822; H -1.828 -1.569 1.757; C 0.885 1.024 -1.795; O -0.137 1.584 -1.095; H 1.206 -0.048 -1.311; H 1.832 1.572 -1.750; H 0.637 0.730 -2.821", "run_times": ["ωB97X-D3(BJ) relaxations of a neutral species, with its vibrations, and its single points in four functionals and with spin–orbit coupling, and its ions at that structure, its Hartree–Fock orbitals and its dipole in small fields, in PySCF (11 atoms): 1,378 s on 8 vCPUs (AMD EPYC).", "ωB97X-D3(BJ) single points of a neutral and its cation, with the neutral's Hartree–Fock orbitals and G0W0 levels, in PySCF (11 atoms): 74 s on 4 vCPUs (AMD EPYC)."]}